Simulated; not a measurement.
{"formula": "CoNiIr", "space_group": "C2/m", "property": "band gap", "method": {"name": "HSE06, without phonons or spin–orbit coupling", "program": "dft", "known_error": "In our tests HSE06 closed several narrow gaps, of up to 0.3 eV, and an optical one of 0.75 eV. A zero can also be false where the real crystal has a lower symmetry."}, "notes": ["The remaining notes are on the crystal's structure and ground state.", "r²SCAN puts the magnetic metals Cr, Fe and Co too low in energy beside many of their compounds, so one that has been made can seem unstable, most of all where that element is among its competing phases.", "The magnetic orders were compared without spin–orbit coupling, which is strong on Ir, and can change which is lowest.", "r²SCAN can give a metal moments that are too large, or that the real one lacks, and can choose the wrong order."], "values": {"band_gap_eV": 0.0}, "structure": {"cell": {"a": 8.504, "b": 2.622, "c": 7.192, "beta": 114.81}, "sites": [["Co", "4i", 0.1688, 0, 0.0831], ["Ni", "4i", 0.167, 0, 0.5839], ["Ir", "4i", 0.5002, 0, 0.2483]], "relaxed_in": "r²SCAN", "starting_structure": "a calculated one from the Alexandria database"}, "ground_state": {"method": "r²SCAN", "program": "dft", "energy_above_hull_meV_per_atom": 59, "band_gap_eV": 0.0, "band_gap_with_spin_orbit_eV": 0.0, "magnetic_order": "ferromagnetic"}, "notes_on_the_results": {"notes": ["Neither spin has a gap at the Fermi level in HSE06."]}, "run_times": {"this_property": ["HSE06 single point with band energies (6 atoms, 240 k-points, bands at 14 k-points, spin-polarised): 88 s on 16 vCPUs (Intel Xeon).", "HSE06 single point (6 atoms, 240 k-points, spin-polarised): 89 s on 16 vCPUs (Intel Xeon).", "Together these used 47 vCPU-minutes."]}}